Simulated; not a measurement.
{"formula": "Ba2MoF8", "space_group": "C2/m", "property": "refractive index and optical absorption", "method": {"name": "r²SCAN+U by independent particles, moved to HSE06's gap, without excitons, local fields, phonons or spin–orbit coupling", "program": "dft", "known_error": "We have no test on magnets, and in our tests on 54 other crystals with direct gaps over 1.2 eV, it missed the refractive index measured below the gap by 3% on average."}, "notes": ["Those differ slightly, which adds to the error of any difference between the runs, and can by itself fail a check.", "In a magnet one shift for all transitions is crude, and those within an ion's own shell, which colour many such crystals, are missing.", "The onsets share the error of HSE06's gap. In our one test on a magnet of a 4d or 5d metal HSE06's gap was about 2 eV wider than the measured one, and in 44 magnetic insulators of 3d metals it missed by 0.7 eV on average.", "Coordinates of k are in the reciprocal axes of the conventional cell.", "The remaining notes are on the crystal's structure and ground state.", "The gap in r²SCAN+U may be too narrow, but a U on Mo or W can also open a gap in a crystal that is really a metal.", "r²SCAN+U can choose the wrong magnetic order, or give one to a crystal that really has none."], "caution": "The crystal's structure or ground state is in some doubt; see the notes after the results.", "structure": {"cell": {"a": 10.755, "b": 7.99, "c": 4.962, "beta": 109.28}, "sites": [["Ba", "4i", 0.3367, 0, 0.6404], ["Mo", "2a", 0, 0, 0], ["F", "4i", 0.1107, 0, 0.7652], ["F", "4i", 0.4107, 0, 0.1924], ["F", "8j", 0.1224, 0.168, 0.2492]], "relaxed_in": "r²SCAN+U (U = 2.7 eV on Mo)", "starting_structure": "a calculated one from the Alexandria database"}, "values": {"refractive_index_at_long_wavelengths": 1.54, "electronic_permittivity": 2.37, "refractive_index_at_589_nm": 1.55, "refractive_index_at_589_nm_by_polarisation": {"along b": 1.52, "at 41° from c": 1.55, "at 22° from a": 1.58}, "birefringence_at_long_wavelengths": 0.052, "birefringence_at_589_nm": 0.058, "abbe_number": null, "onset_of_direct_absorption_at_1_per_μm_eV": 4.86, "onset_above_band_gap_eV": 2.62, "onset_of_direct_absorption_at_10_per_μm_eV": 5.61, "direct_absorption_at_589_nm_per_μm": 0, "efficiency_of_an_ideal_solar_cell_0.5_μm_thick_by_direct_absorption_percent": 0.3}, "ground_state": {"method": "r²SCAN+U", "program": "dft", "energy_above_hull_meV_per_atom": 34, "magnetic_order": "ferromagnetic", "kind_of_order_is_decided_in_this_method": false}, "notes_on_the_results": {"notes": ["Every transition is moved up by 0.41 eV, which makes the least direct gap 2.31 eV, as in HSE06. The band gap in HSE06 is 2.23 eV, and without phonons nothing is absorbed between the two.", "The transition across r²SCAN+U's least direct gap, at a point near k = (0, 0.68, 0), is forbidden or nearly so: its Kane energy 2|p|²/m is under 0.01 eV. No transition at that point up to 3.0 eV higher has a mean Kane energy of 1 eV.", "Direct absorption that is under 1 per μm, but can still matter in a thick piece, begins at the least direct gap of 2.31 eV.", "Some polarisation reaches 1 per μm at 4.38 eV, and each has done so by 5.70 eV. But they don't all reach it at once until 5.99 eV.", "Up to 9 eV, the mean ε₂, smoothed, has peaks of 1.0 at 6.2 eV, 0.82 at 7.3 eV and 1.4 at 8.3 eV.", "The mean index rises by 0.0097 from 656 to 486 nm, for an Abbe number of 57.0, which doesn't count, since the crystal absorbs at or near those wavelengths.", "Sunlight (AM1.5G) offers 10.0 mA/cm² above the band gap of 2.23 eV, of which a film 500 nm thick on a mirror, with no reflection at its front, absorbs 0.2 by direct transitions. With only the radiative loss of a perfect absorber with that gap, a film's efficiency would be 0.3%.", "The remaining notes are on the crystal's structure and ground state.", "The magnetic order is undecided, since the lowest states are too close to rank with confidence.", "The gap depends on the order: in r²SCAN+U and on the same k-points, another state, with opposed spins and no net moment, has a gap that is 0.09 eV wider."]}, "run_times": {"this_property": ["HSE06 single point with band energies (11 atoms, 36 k-points, bands at 5 k-points, spin-polarised): 36 s on 16 vCPUs (AMD EPYC).", "PBEsol+U single point, 2 runs (11 atoms, 12 k-points, spin-polarised): 6 to 7 s each on 4 vCPUs (AMD EPYC).", "PBEsol+U search for the lowest filling of the orbitals (11 atoms, 12 k-points, spin-polarised, light settings): 29 s on 4 vCPUs (AMD EPYC).", "HSE06 single point with band energies (11 atoms, 36 k-points, bands at 5 k-points, spin-polarised): 2.3 min on 16 vCPUs (AMD EPYC).", "r²SCAN+U single point with independent-particle optics, 2 runs (11 atoms, 200 k-points, spin-polarised): 31 s (1 k-point for the optics, 33 empty bands) and 4.9 min (56 empty bands) on 16 vCPUs (AMD EPYC).", "Together these used 2.3 vCPU-hours."]}}